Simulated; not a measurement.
{"formula": "Co8Au", "space_group": "I4/mmm", "property": "optical response and colour of a metal", "method": {"name": "r²SCAN", "program": "dft", "known_error": "In our tests on 21 metals, its reflectance near 633 nm missed the measured one by 4 percentage points in the median, but by 19 to 28 in copper, TiN and AuAl₂, and in an earlier test by 38 in VN."}, "notes": ["The spectrum is that of independent particles, without local fields or spin–orbit coupling. The free electrons' damping isn't calculated, but taken as 0.1 eV. The transitions between bands are smeared by 0.1 eV, and their lifetimes, which would smooth peaks and dips, are left out.", "A reflectance is a flat surface's at normal incidence, and the colour is that of its mirror reflection in daylight. They and ε are means over polarisations. The film is free-standing and has that mean ε, and the sunlight is AM1.5G. The sphere is far smaller than the wavelength, and a value for a range is a mean over photon energy. The dip is the lowest clear local minimum from 390 to 750 nm, and its place is only rough.", "These are the figures of the magnetic order that is given, and can change much with that order. The plasma energy and colour can be far off if the moments are false.", "The lowest plasmon is taken as the first energy at which ε₁ rises through zero with an ε₂ under 2, or under 5 if that zero is sharp.", "The remaining notes are on the crystal's structure and ground state.", "r²SCAN puts the magnetic metals Cr, Fe and Co too low in energy beside many of their compounds, so one that has been made can seem unstable, most of all where that element is among its competing phases.", "r²SCAN can give a metal moments that are too large, or that the real one lacks, and can choose the wrong order."], "values": {"unscreened_plasma_energy_of_free_electrons_eV": 6.43, "least_unscreened_plasma_energy_over_polarisations_eV": 6.26, "polarisation_of_plasmon_and_onset": "none, as they are those of the mean ε", "lowest_plasmon_eV": null, "interband_onset_eV": null, "reflectance_percent": {"450 nm": 61, "550 nm": 66, "633 nm": 68, "650 nm": 68}, "permittivity_at_633_nm": {"ε1": -12, "ε2": 22}, "dip_in_reflectance": {"wavelength_nm": 400, "reflectance_percent": 57}, "interband_ε2": {"0.5 eV": 91, "0.75 eV": 52, "1 eV": 39, "1.25 eV": 36, "1.5 eV": 25, "2 eV": 21, "3 eV": 13, "5 eV": 4.4}, "plasmonic_quality_−ε1/ε2_at_633_nm": 0.57, "colour_CIELAB": {"L*": 85, "a*": 0, "b*": 4, "C*": 4}, "sunlight_absorbed_by_an_opaque_piece_percent": 28, "daylight_through_a_10_nm_film_percent": 21, "width_of_hyperbolic_range_eV": 0.0, "absorption_of_a_small_sphere_in_water_um2_per_um3": {"400 to 700 nm": 15, "700 to 1350 nm": 3.3}, "mean_interband_ε2_from_800_to_2500_nm": 44}, "structure": {"cell": {"a": 7.639, "c": 3.572}, "sites": [["Co", "8h", 0.3229, 0.3229, 0], ["Co", "8i", 0.3415, 0, 0], ["Au", "2a", 0, 0, 0]], "relaxed_in": "r²SCAN", "starting_structure": "a calculated one from the Alexandria database"}, "ground_state": {"method": "r²SCAN", "program": "dft", "energy_above_hull_meV_per_atom": 91, "magnetic_order": "ferromagnetic"}, "notes_on_the_results": {"notes": ["The free electrons' plasma energy is 6.43 eV (6.5 across c and 6.3 along c). The mean ε₁ first rises through zero at 11.12 eV, but with an ε₂ of 2.1 that is too damped to count as a plasmon. With such a loss a zero counts only if its width is under a fifth of its energy, and this one's width is 10.59 eV. The mean ε has no plasmon up to 24 eV.", "The mean ε₂ of the transitions between bands is already over 1 at 0.3 eV, the lowest energy that is looked at, so no onset is given.", "The absorption of a small sphere of it in water has no strong, clear peak between 0.5 and 5 eV, but rises to 113 μm² per μm³ by 5 eV. The sphere's plasmon needs ε₁ near −3.5 and a small ε₂."]}, "run_times": {"this_property": ["r²SCAN single point with independent-particle optics (9 atoms, 1,029 k-points, 161 bands, k·p interpolation between the k-points, spin-polarised): 68 s on 16 vCPUs (AMD EPYC)."]}}